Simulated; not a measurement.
{"formula": "Ag2ThBr6", "space_group": "Pnnm", "property": "Bader charges", "method": {"name": "r²SCAN+rVV10, with Bader's analysis of the density", "program": "our DFT code", "known_error": "In our tests on over 100 crystals, our DFT code's and VASP's mean charges of an element differed by 0.01 e in the median, and by about 0.3 e at most, in perchlorates, where our DFT code's match a calculation with all the electrons."}, "notes": ["A Bader charge is not an oxidation state: in a salt it's usually smaller, and in an alloy it also counts how the atoms share the space.", "Our own script averages the atoms' charges, and gives any maximum of the density on a bond between two like atoms of a non-metal or metalloid to those atoms.", "The values leave out spin–orbit coupling.", "The remaining notes are on the crystal's structure and ground state.", "r²SCAN+rVV10 puts Cu's and Ag's filled d levels too high, so such a compound's gap is typically 1 to 2 eV too narrow, and can close."], "caution": "The crystal's structure or ground state is in some doubt; see the notes after the results.", "values": {"mean_charges_e": {"Ag": 0.53, "Th": 2.45, "Br": -0.59}, "mean_basin_volumes_Å3": {"Ag": 19.8, "Th": 21.1, "Br": 35.3}}, "structure": {"cell": {"a": 6.514, "b": 6.944, "c": 12.101}, "sites": [["Ag", "4e", 0, 0, 0.1614], ["Th", "2c", 0, 0.5, 0], ["Br", "4g", 0.2634, 0.1715, 0], ["Br", "8h", 0.247, 0.1705, 0.3347]], "relaxed_in": "r²SCAN+rVV10", "starting_structure": "a calculated one from the Alexandria database"}, "ground_state": {"method": "r²SCAN+rVV10", "program": "our DFT code", "energy_above_hull_meV_per_atom": 32, "magnetic_order": "none"}, "notes_on_the_results": {"notes": ["The remaining notes are on the crystal's structure and ground state.", "The crystal's relaxation moved far from the starting structure.", "The crystal's relaxation began in space group P2_1/c with 18 atoms in the primitive cell, and ended within 0.03 Å of the higher symmetry of space group Pnnm.", "The crystal's strongest bonds, judged by their lengths, formed chains before its relaxation, and now form a three-dimensional network."]}, "run_times": {"this_property": ["Our DFT code, r²SCAN+rVV10 single point with Bader charges (18 atoms, 72 k-points): 19 s on 16 vCPUs (Intel Xeon)."]}}